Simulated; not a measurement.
{"formula": "Li2PdO2", "space_group": "Immm", "property": "electronic permittivity and Born charges", "method": {"name": "HSE06 perturbation theory, with the ions held, on the structure from r²SCAN", "program": "dft", "known_error": "In our tests of HSE06 on 19 crystals without moments, the electronic permittivity was typically 2% from the measured one, and at worst 35% too low."}, "notes": ["The indices and the reflectance, at normal incidence, hold well below the gap and above the vibrations, and the polarisability is by Clausius and Mossotti's relation. A single permittivity is a mean over directions, and the single index and the reflectance follow from the mean electronic permittivity. The principal indices are listed lowest first, and the birefringence is their spread.", "Tensors have x along a and y in the plane of a and b, and a Born tensor is that of the atom at its site's listed position, with a row for each direction of the field.", "The structure's stability wasn't tested in HSE06.", "The remaining notes are on the crystal's structure and ground state.", "In our tests on compounds of Rh, Ir, Pd, Pt or Au with oxygen or a halogen, the gap in r²SCAN was typically 30 to 50% narrower than HSE06's, which may itself be too wide."], "values": {"electronic_permittivity": 4.31, "refractive_index": 2.08, "principal_refractive_indices": [1.9, 2.01, 2.3], "birefringence": 0.401, "reflectance_below_the_gap": 0.122, "electronic_polarisability_Å3_per_formula_unit": 6.45, "electronic_permittivity_tensor": [[5.29, 0, 0], [0, 3.61, 0], [0, 0, 4.04]], "born_charges_e": [{"site": "Li", "mean": 1.18, "tensor": [[1.08, 0, 0], [0, 1.11, 0], [0, 0, 1.36]]}, {"site": "Pd", "mean": 1.47, "tensor": [[3.27, 0, 0], [0, -0.38, 0], [0, 0, 1.54]]}, {"site": "O", "mean": -1.92, "tensor": [[-2.71, 0, 0], [0, -0.92, 0], [0, 0, -2.13]]}]}, "structure": {"cell": {"a": 2.991, "b": 3.743, "c": 9.203}, "sites": [["Li", "4i", 0, 0, 0.2992], ["Pd", "2a", 0, 0, 0], ["O", "4j", 0.5, 0, 0.1509]], "relaxed_in": "r²SCAN", "starting_structure": "a measured one from the Crystallography Open Database"}, "ground_state": {"method": "r²SCAN", "program": "dft", "energy_above_hull_meV_per_atom": 0, "magnetic_order": "none"}, "run_times": {"this_property": ["HSE06 single point (5 atoms, 72 k-points): 4 s on 16 vCPUs (AMD EPYC).", "HSE06 DFPT permittivity and Born charges with their ground state (5 atoms, 72 k-points, further k-points of its own for the field's response): 10 s on 16 vCPUs (AMD EPYC).", "Together these used 3.7 vCPU-minutes."]}}